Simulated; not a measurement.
{"formula": "ZrSi2", "space_group": "Cmcm", "property": "pair of antisites", "of": {"defect": "Si and Zr on each other's sites", "charge": 0}, "method": {"name": "r²SCAN supercell, relaxed in a fixed cell", "program": "dft", "known_error": "It wasn't checked against measurement; in seven tests a larger cell changed it by up to 0.34 eV, and may change it by more where the two atoms aren't neighbours or leave their sites."}, "notes": ["Two nearby atoms of unlike elements, from among Si and Zr, were exchanged in a supercell of 54 atoms that repeats every 9.3 Å, and all atoms were relaxed in the fixed cell.", "An element's sites are numbered in the order in which the structure lists them."], "values": {"energy_to_exchange_two_nearby_atoms_eV": 3.82}, "structure": {"cell": {"a": 3.684, "b": 14.891, "c": 3.666}, "sites": [["Zr", "4c", 0, 0.106, 0.25], ["Si", "4c", 0, 0.4484, 0.25], ["Si", "4c", 0, 0.7498, 0.25]], "relaxed_in": "r²SCAN", "starting_structure": "a measured one from the Crystallography Open Database"}, "ground_state": {"method": "r²SCAN", "program": "dft", "energy_above_hull_meV_per_atom": 0, "magnetic_order": "none"}, "notes_on_the_results": {"notes": ["The cheapest pair is Si1–Zr (2.72 Å), whose exchange takes 3.82 eV.", "The mean distance to the atoms that were nearest to each site goes from 2.39 to 2.78 Å with Zr on Si1's site and from 2.81 to 2.82 Å with Si on Zr's site. The distances that shorten by 0.4 Å or more, to under 3.6 Å, are 2 Si–Zr from 3.48 to 2.74 Å, 2 Si–Si from 2.82 to 2.38 Å and 2 Si–Zr from 3.67 to 3.08 Å. Besides, 1 Si and 1 Zr move by 0.8 to 0.9 Å.", "A learned potential (PET-OMat) gave DFT its first guesses, and found no other low minimum by pushing the atoms around this pair, leaving aside any in which it goes back. Also relaxed: Si2–Zr (2.82 Å), 0.67 eV higher. A further pair was relaxed only with that potential, which puts Si1–Zr (2.98 Å) higher, though it can misrank them."]}, "run_times": {"this_property": ["The learned potential PET-OMat, relaxations of a supercell with an antisite pair (54 atoms, 3 defect positions): 25 s on 16 vCPUs (AMD EPYC).", "r²SCAN relaxation in a fixed cell, 3 runs (54 atoms, 16 k-points): from 51 s (3 steps) to 2.3 min (7 steps) on 16 vCPUs (AMD EPYC), summing to 5.0 min.", "r²SCAN single point, 5 runs (54 atoms): from 65 s (16 k-points, spin-polarised) to 3.0 min (192 k-points) on 16 vCPUs (AMD EPYC), summing to 8.7 min.", "r²SCAN single point, 2 runs (6 atoms): 3 s (144 k-points) and 14 s (1,728 k-points) on 4 vCPUs (AMD EPYC).", "Together these used 3.8 vCPU-hours.", "Its runs, timed or not, include those on the perfect crystal."]}}